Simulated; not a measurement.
{"formula": "Sr2Zr7O16", "space_group": "R-3", "property": "point defect", "of": {"defect": "Ce on Sr's site"}, "method": {"name": "r²SCAN supercell at one k-point, searched from several starting structures in PBEsol, corrected for its size, and set against HSE06's band edges", "program": "VASP 6.6.1, with our DFT code for the band edges and the permittivity, and pydefect 0.10.1 for the correction", "known_error": "Levels of a 4f shell weren't checked against measurement, but in r²SCAN Eu's lay 1.1 and 2.9 eV nearer the valence band, in two crystals, than an empirical model of spectra puts them; formation energies were 0.5 eV off for Schottky and Frenkel pairs, nearly all in halides, and a like calculation of neutral oxygen vacancies was 0.8 eV off."}, "notes": ["Charges from +2 to −4 were calculated, in a supercell of 75 atoms whose images lie 9.7 Å apart. There, at one mean-value k-point, away from Γ, VASP relaxed 29 defect structures with PBEsol, and then, with r²SCAN, the best at each charge that the defect held. A relaxation stops, often at its first step in the second functional, once it is predicted to gain under 4 meV more in the first or 8 meV in the second, and that gain is counted. One that runs out of steps may have up to 50 meV left. The size correction (after Kumagai and Oba) uses a static permittivity of 20 to 22 by axis.", "Each charge's spin was chosen at a k-point that splits degenerate levels, and in PBEsol unless another came close there, so a higher one may be the true one. Only the nearest neighbours are listed, so longer bonds may be left out.", "The remaining notes are on the crystal's structure and ground state.", "The gap in r²SCAN is typically 20 to 30% too narrow, by our tests."], "caution": "Some of these results are doubtful; see the notes after them.", "structure": {"cell": {"a": 6.417, "c": 26.833}, "sites": [["Sr", "6c", 0, 0, 0.3335], ["Zr", "3a", 0, 0, 0], ["Zr", "18f", 0.0015, 0.3715, 0.885], ["O", "6c", 0, 0, 0.2367], ["O", "6c", 0, 0, 0.4283], ["O", "18f", 0.0057, 0.2802, 0.9577], ["O", "18f", 0.0135, 0.2898, 0.1367]], "relaxed_in": "r²SCAN", "starting_structure": "a calculated one from the Materials Project"}, "values": {"stable_charges": null, "transition_levels": null, "formation_energy_with_fermi_level_at_valence_band_top_eV": null, "formation_energy_with_fermi_level_in_mid_gap_eV": null}, "ground_state": {"method": "r²SCAN", "program": "our DFT code", "energy_above_hull_meV_per_atom": 0, "magnetic_order": "none"}, "notes_on_the_results": {"notes": ["The band edges are HSE06's, by our DFT code, 5.7 eV apart. Aligned by the mean electrostatic potential, HSE06's valence-band top lies 0.72 eV below r²SCAN's, and its conduction-band bottom 0.38 eV above r²SCAN's, whose gap is 4.57 eV with the supercell's settings. Unless it is said below, a deep level stays put while those edges move, so its depth changes by that edge's shift.", "The defect's levels aren't settled, since at a charge of −2 and −4 a run didn't finish or didn't settle.", "The study goes on without counting those runs of the defect, so none of the numbers below is settled. As the Fermi level rises through the gap, the defect's charge goes from +2 to +1, then −1, then −3, then −4. (+2/+1) lies 2.77 eV above the valence-band top and 2.90 eV below the conduction-band bottom. (+1/−1) lies 4.50 eV above the valence-band top and 1.17 eV below the conduction-band bottom. It takes more than one electron at once, but there the charge 0 lies 0.08 eV higher, so near that a negative U isn't shown. (−1/−3) lies 4.89 eV above the valence-band top and 0.78 eV below the conduction-band bottom. It takes more than one electron at once (negative U), and there the charge −2 lies 0.13 eV higher. (−3/−4) lies 5.14 eV above the valence-band top and 0.53 eV below the conduction-band bottom.", "At a charge of +2, it has 8 O at 2.36 to 2.56 Å, where Sr had 8 O at 2.54 to 2.62 Å. At a charge of +1, with one unpaired electron and 97% of the atoms' spin on one Ce, it has 8 O at 2.49 to 2.57 Å, where Sr had 8 O at 2.54 to 2.62 Å. At a charge of −1, with one unpaired electron and 96% of the atoms' spin on one Ce, it has 8 O at 2.33 to 2.60 Å, where Sr had 8 O at 2.54 to 2.62 Å. At a charge of −3, with one unpaired electron and 96% of the atoms' spin on one Ce, it has 8 O at 2.33 to 2.63 Å, where Sr had 8 O at 2.54 to 2.62 Å. At a charge of −4, with two unpaired electrons and 59% of the atoms' spin on one Ce, it has 8 O at 2.35 to 2.62 Å, where Sr had 8 O at 2.54 to 2.62 Å.", "Formation energy, not settled: −1.48 eV with the Fermi level in mid-gap (−7.08 eV at the valence-band top and −3.06 eV at the conduction-band bottom), under the conditions of growth that favour the defect most, with chemical potentials, counted from the elements at 0 K, of −1.38 eV for Ce and −1.39 eV for Sr, in equilibrium with solid ZrO₂ from the Materials Project, solid ZrO (structure by analogy) and solid Ce₂Zr₂O₇ from the Materials Project. Where the energy is below zero, the defect would form until it had moved the Fermi level.", "At a charge of +2 the defect can capture an electron from the conduction-band bottom, which frees 2.90 eV. Its luminescence isn't settled, since its levels aren't, so these numbers are only for information. The atoms then move, by 1.7 amu^½ Å in mass-weighted distance, and give 0.72 eV to phonons, so the emission peaks at 2.18 eV. Of that relaxation, 0.31 eV is the correction for the cell's size, mostly for the ions' polarisation beyond it. The motion and its forces are only those within the cell. By the forces that set off that motion, the phonons' mean energy is 76 meV, and so the Huang–Rhys factor is 9.5. That makes the band 0.55 eV wide at half its height in the cold, and 0.58 eV at 300 K. The two states' parabolas cross 1.7 eV up, which is the classical barrier to capture without light. Any error in HSE06's gap passes into these energies.", "At a charge of −2 and −4 at least one starting structure didn't settle, or rearranged the whole cell, and is left out. Where Ce has a partly filled d or f shell, its levels are less sure, since r²SCAN misplaces such a shell. Spin–orbit coupling is left out, though it is strong in the f shell of Ce."]}, "run_times": {"this_property": ["Our DFT code, r²SCAN single point (25 atoms, 32 k-points): 5 s on 4 vCPUs (AMD EPYC 9R45).", "Our DFT code, HSE06 single point with band energies (25 atoms, 25 k-points, bands at 3 k-points): 96 s on 16 vCPUs (AMD EPYC).", "Our DFT code, r²SCAN single point with band energies (25 atoms, 81 k-points, bands at 4 k-points): 15 s on 4 vCPUs (Intel Xeon 6975P-C).", "Our DFT code, r²SCAN DFPT Γ-point phonons, permittivity and Born charges with their ground state (25 atoms, 32 k-points, further k-points of its own for the field's response): 51 s on 16 vCPUs (AMD EPYC).", "pydefect, finite-size charge corrections, 27 runs: 2 to 4 s each on 4 vCPUs, summing to 61 s.", "Its runs, timed or not, include those on the perfect crystal, and any on an element, but not those behind its hull of competing phases."]}}